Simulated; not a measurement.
{"formula": "Er6CoBr10", "space_group": "P-1", "property": "lattice thermal conductivity", "of": {"temperature_K": 300}, "method": {"name": "the phonons' Boltzmann equation with three-phonon, four-phonon and isotope scattering but none by spins, and wave-like tunnelling between branches, on forces from r²SCAN+rVV10", "program": "Our DFT code, phono3py 4.13 and FourPhonon 1.3, with our own scripts for the force constants", "known_error": "In our test of r²SCAN near 300 K on 44 crystals that are bonded in three dimensions, it lay typically 13% above single crystals' measured values and 50% above polycrystals', and one in ten was off by a factor of 2. None of those was a metal or a magnet, or held hydrogen."}, "notes": ["The crystal is taken as perfectly ordered, and any mixing of its elements on one kind of site, as in a solid solution, would usually lower the conductivity, and greatly if their masses differ widely.", "The conductivity is a mean over directions, for the perfect lattice as it is at 0 K, whether or not that survives to this temperature.", "The force constants were fitted to the forces in 142 randomly displaced supercells, without the long-range forces of Born charges, for which the crystal's gap in r²SCAN+rVV10 is too narrow.", "The forces are those of the ferromagnetic state that was calculated, at 0 K. Heat that the spins carry is left out, and so is their scattering of phonons. That scattering would lower the lattice's part, above all where the spins are disordered. In our test at 300 K, MnF₂, MnO and MnTe, and NiO and Fe₂O₃ with a U, came out at 0.7 to 1.4 times their measured conductivities, but Cr₂O₃ at 3.4 times.", "The strongest bonds set the cubic forces' share, which says little of a loosely held atom.", "The carriers' medians are weighted by the heat that each mode carries, and that of the free path needn't be the product of the other two. These medians follow whichever modes still carry the heat, so more scattering can raise them.", "Branches are counted from the lowest at each wavevector.", "The phonons' mesh has 441 wavevectors, and a listed mode's share of the heat is that of all its equivalent wavevectors together. The modes nearest Γ also stand for the longer waves that the mesh misses, so their shares, and those of the lowest frequencies, depend on the mesh.", "Tunnelling between branches is in the conductivity, and is left out of the shares of the heat and of the medians.", "The 4f levels of Er, which scatter phonons and hold heat in a real crystal, are left out.", "An element's sites are numbered in the order in which the structure lists them.", "The heat capacity and the diffusivity too are the vibrations' alone.", "Wavevectors q are in the reciprocal axes of the conventional cell.", "Our tests of these vibrations against measurement had no crystal with a partly filled 4f shell in the core.", "The remaining notes are on the crystal's structure and ground state.", "Er is calculated as trivalent, with its 4f electrons held in the core, so their moment and levels are left out. Its PAW file is pslibrary's, regenerated with an added f projector that was set by agreement with VASP.", "r²SCAN+rVV10 can choose the wrong magnetic order, or give one to a crystal that really has none."], "caution": "The crystal's structure or ground state is in some doubt; see the notes after the results.", "values": {"conductivity_W_per_m_K": 0.89, "conductivity_by_axis_W_per_m_K": {"a": 1.1, "b": 0.88, "c": 0.83}, "principal_conductivities_W_per_m_K": [0.61, 0.9, 1.2], "isotopically_pure_conductivity_W_per_m_K": 0.89, "conductivity_in_100_nm_grains_W_per_m_K": 0.67, "conductivity_by_axis_within_one_100_nm_grain_W_per_m_K": {"a": 0.86, "b": 0.67, "c": 0.63}, "frequency_below_which_heat_is_carried_in_100_nm_grains_cm-1": {"50%": 27, "90%": 77}, "percent_of_heat_by_the_lowest_three_branches_in_100_nm_grains": 78, "lattice_thermal_diffusivity_mm2_per_s": 0.64, "isochoric_heat_capacity_MJ_per_m3_K": 1.38, "heat_carriers": {"median_free_path_nm": 26, "median_speed_km_per_s": 1.5, "median_lifetime_ps": 16, "percent_of_heat_capacity_that_carries_half_the_heat": 0.71}, "frequency_below_which_heat_is_carried_cm-1": {"50%": 24, "90%": 62}, "percent_of_heat_by_frequency_cm-1": {"0 to 20": 35, "20 to 40": 49, "40 to 60": 6, "60 to 80": 3, "80 to 100": 2, "100 to 120": 1, "over 120": 4}, "percent_of_heat_by_branch": {"1": 28, "2": 29, "3": 27, "4": 3, "5": 1, "6": 1, "7 to 51": 12}, "modes_that_carry_the_most_heat": [{"branch": 3, "at": "q = (0, 1/7, −1/7)", "equivalent_wavevectors": 2, "frequency_cm-1": 21, "speed_km_per_s": 2.9, "lifetime_ps": 27, "percent_of_heat": 2.0}, {"branch": 3, "at": "q = (0, 0, 1/7)", "equivalent_wavevectors": 2, "frequency_cm-1": 17, "speed_km_per_s": 3.0, "lifetime_ps": 26, "percent_of_heat": 2.0}, {"branch": 3, "at": "q = (1/9, 0, 0)", "equivalent_wavevectors": 2, "frequency_cm-1": 16, "speed_km_per_s": 2.8, "lifetime_ps": 29, "percent_of_heat": 1.9}, {"branch": 2, "at": "q = (1/9, 0, 0)", "equivalent_wavevectors": 2, "frequency_cm-1": 8, "speed_km_per_s": 1.5, "lifetime_ps": 110, "percent_of_heat": 1.9}, {"branch": 1, "at": "q = (0, 1/7, 0)", "equivalent_wavevectors": 2, "frequency_cm-1": 9, "speed_km_per_s": 1.5, "lifetime_ps": 92, "percent_of_heat": 1.7}, {"branch": 3, "at": "q = (1/9, −1/7, 1/7)", "equivalent_wavevectors": 2, "frequency_cm-1": 22, "speed_km_per_s": 2.7, "lifetime_ps": 31, "percent_of_heat": 1.6}, {"branch": 2, "at": "q = (0, 1/7, 0)", "equivalent_wavevectors": 2, "frequency_cm-1": 9, "speed_km_per_s": 1.5, "lifetime_ps": 82, "percent_of_heat": 1.5}, {"branch": 1, "at": "q = (1/9, 0, 0)", "equivalent_wavevectors": 2, "frequency_cm-1": 8, "speed_km_per_s": 1.5, "lifetime_ps": 88, "percent_of_heat": 1.5}], "heat_capacity_weighted_anharmonic_linewidth_percent_of_frequency": 2.2, "cubic_forces_at_classical_thermal_displacements_percent_of_harmonic": 20, "four_phonon_percent_of_heat_carrying_phonons_scattering": 10, "tunnelling_percent_of_conductivity": 10}, "structure": {"cell": {"a": 7.11, "b": 8.77, "c": 8.919, "alpha": 108.28, "beta": 97.33, "gamma": 105.54}, "sites": [["Er", "2i", 0.0289, 0.7131, 0.9134], ["Er", "2i", 0.1201, 0.0433, 0.7517], ["Er", "2i", 0.3629, 0.1362, 0.1775], ["Co", "1a", 0, 0, 0], ["Br", "2i", 0.088, 0.3739, 0.8204], ["Br", "2i", 0.2064, 0.7325, 0.6442], ["Br", "2i", 0.2656, 0.0899, 0.4661], ["Br", "2i", 0.3597, 0.4648, 0.2771], ["Br", "2i", 0.4499, 0.8141, 0.0893]], "relaxed_in": "r²SCAN+rVV10", "starting_structure": "a calculated one from the Materials Project"}, "ground_state": {"method": "r²SCAN+rVV10", "program": "our DFT code", "energy_above_hull_meV_per_atom": 0, "magnetic_order_without_4f_moments": "ferromagnetic", "kind_of_order_is_decided_in_this_method": false}, "notes_on_the_results": {"notes": ["The direction of the lowest principal value lies 34° from the normal to a and c.", "The conductivity would be 11% higher without four-phonon scattering, and unchanged in the relaxation-time approximation.", "Our own correction for the longest sound waves, which phono3py's mesh samples poorly, gives 13% of the conductivity.", "The grains' walls are taken to scatter every phonon. The conductivity in grains includes 0.09 W/(m K) of tunnelling, which was calculated again with the walls' scattering added to the modes' widths. The values by axis within one grain include tunnelling.", "Tunnelling isn't calculated again for the mean values without four-phonon scattering and with one isotope of each element, but is held at 0.09 W/(m K).", "By the fitted force constants, the lowest optical mode at Γ is 44 cm⁻¹, with 95% of its kinetic energy on Br (35% on Br1 and 34% on Br4); and the lowest mode of the waves that double the cell, at q = (0, 0, 1/2), is 20 cm⁻¹, with 60% of its kinetic energy on Er (21% on Er1 and 20% on Er3) and 37% on Br. Under 40 cm⁻¹ the fit can be off by tens of cm⁻¹, and can hide a weak instability. A mode can be low because its atoms are heavy, so these shares needn't show which atom is held most loosely.", "A separate calculation of its harmonic spectrum, by frozen waves, found no imaginary mode at its own wavevectors.", "The remaining notes are on the crystal's structure and ground state.", "The magnetic order is undecided, since the lowest states are too close to rank with confidence.", "The gap depends on the order: in r²SCAN+rVV10 and on the same k-points, another state, with opposed spins and no net moment, has a gap that is 0.11 eV wider.", "In r²SCAN+rVV10, a gap as narrow as this crystal's is often half the real one, or less."]}, "run_times": {"this_property": ["Drawing of randomly displaced supercells: 2 s on 4 vCPUs (AMD EPYC).", "Our DFT code, r²SCAN+rVV10 single point, 146 runs (spin-polarised): from 64 s (51 atoms, 18 k-points) to 22 min (85 atoms, 16 k-points) on 16 vCPUs, summing to 14 h.", "phono3py and FourPhonon, phonon Boltzmann transport with three-phonon scattering and randomly sampled four-phonon processes, after a fit of force constants to given forces (17 atoms, 441 three-phonon q-points): 14 min on 16 vCPUs (AMD EPYC).", "Together these used 225 vCPU-hours."]}}